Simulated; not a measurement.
{"formula": "Na3Ca2MoO6", "space_group": "C2/m", "property": "electric field gradients and quadrupole couplings", "method": {"name": "r²SCAN+U (U = 2.7 eV on Mo)", "program": "dft", "known_error": "In our tests on 74 crystals, none a known magnet or with a U, 83 quadrupole couplings lay typically 10% from the measured ones, but small ones can be far off, and in four salts with nearly degenerate d orbitals Fe's Mössbauer splittings were mostly 1.6 to 3 times too large."}, "notes": ["The gradients are for atoms at rest. Vzz is the tensor's principal value of largest size. A coupling is the size of eQVzz/h, for the isotope's tabulated quadrupole moment Q (Stone, IAEA, INDC(NDS)-0833, 2021). A site's number counts its element's sites in the structure's order.", "The gradients are those of the magnetic state, whose order, uneven filling of the orbitals or slight distortion can give a site a gradient or an asymmetry that the structure's symmetry forbids. Where it makes a site's atoms differ, the largest is given. An NQR line leaves out the hyperfine field of that order, which would split it.", "The remaining notes are on the crystal's structure and ground state.", "The gap in r²SCAN+U may be too narrow, but a U on Mo or W can also open a gap in a crystal that is really a metal.", "r²SCAN+U can choose the wrong magnetic order, or give one to a crystal that really has none.", "A U can give moments to a compound with one d electron that really has none, as it does the metal SrVO₃, and VO₂, whose ions really pair."], "caution": "The crystal's structure or ground state is in some doubt; see the notes after the results.", "values": {"sites": {"Na1": {"Vzz_1e21_V_per_m2": 2.27, "asymmetry": 0.68, "Vzz_axis": "at 89° to its shortest bond (to O)", "isotope": "23Na", "quadrupole_coupling_size_MHz": 5.71, "highest_NQR_line_MHz": 3.07}, "Na2": {"Vzz_1e21_V_per_m2": -1.17, "asymmetry": 0.28, "Vzz_axis": "towards a neighbouring O", "isotope": "23Na", "quadrupole_coupling_size_MHz": 2.94, "highest_NQR_line_MHz": 1.49}, "Ca": {"Vzz_1e21_V_per_m2": 2.69, "asymmetry": 0.13, "isotope": "43Ca", "quadrupole_coupling_size_MHz": 2.66, "highest_NQR_line_MHz": 0.568}, "Mo": {"Vzz_1e21_V_per_m2": 4.62, "asymmetry": 0.02, "isotope": "95Mo", "quadrupole_coupling_size_MHz": 2.46, "highest_NQR_line_MHz": 0.737}, "O1": {"Vzz_1e21_V_per_m2": 0.62, "asymmetry": 0.44, "isotope": "17O", "quadrupole_coupling_size_MHz": 0.383, "highest_NQR_line_MHz": 0.111}, "O2": {"Vzz_1e21_V_per_m2": 4.37, "asymmetry": 0.69, "isotope": "17O", "quadrupole_coupling_size_MHz": 2.71, "highest_NQR_line_MHz": 0.754}}}, "structure": {"cell": {"a": 5.689, "b": 9.881, "c": 5.72, "beta": 109.45}, "sites": [["Na", "2a", 0, 0, 0], ["Na", "4g", 0, 0.3333, 0], ["Ca", "4h", 0, 0.1698, 0.5], ["Mo", "2d", 0, 0.5, 0.5], ["O", "4i", 0.2864, 0, 0.7], ["O", "8j", 0.2216, 0.3519, 0.7167]], "relaxed_in": "r²SCAN+U (U = 2.7 eV on Mo)", "starting_structure": "a calculated one from the Alexandria database"}, "ground_state": {"method": "r²SCAN+U", "program": "dft", "energy_above_hull_meV_per_atom": 2, "magnetic_order": "antiferromagnetic"}, "notes_on_the_results": {"notes": ["The remaining notes are on the crystal's structure and ground state.", "The electrons with a U may settle in several states, and this is the lowest that a search found in this cell."]}, "run_times": {"this_property": ["r²SCAN+U single point with electric field gradients (24 atoms, 147 k-points, spin-polarised): 34 s on 16 vCPUs (AMD EPYC)."]}}